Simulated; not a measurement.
{"material": "amorphous Mg₀.₉La₀.₁O₀.₆₄N₀.₂₇ on Si", "family": "amorphous insulators on silicon, germanium and other cubic channels", "design": {"channel": "Si", "host": "Mg", "guest": "La", "share": 0.1, "nitrogen": 0.3}, "what": "one cell of amorphous Mg₀.₉La₀.₁O₀.₆₄N₀.₂₇", "formula": "La7Mg62N19O44", "method": "Quenched from the melt with the learned potential PET-MAD, which also gave the vibrations, and relaxed with its cell in r²SCAN (our DFT code). The gap with vibrations is from one snapshot, so its difference from the gap at rest is noisy. A gap is at Γ. It passes over one filled level for every 20 anions, and up to as many empty ones that are spread over fewer than ten atoms. The optical permittivity is from r²SCAN in VASP.", "check_against_measurements": {"summary": "This method failed its check, against internal photoemission from one group on 12 channels and photoemission from seven groups on silicon. Between channels, a change in the insulator's conduction edge over the channel's valence edge was 0.68 eV off (root mean square), where 0.5 was allowed and predicting no change gives 0.70. A change of insulator was 0.69 eV off for electrons, against 0.64, and 0.87 for holes, against 0.92. Without silica, both were about twice as far off as predicting no change. Against internal photoemission, the conduction edges of insulators other than silica lay 0.5 eV too low on silicon, on average, and 0.5 eV too high on germanium. Barriers for holes were 0.7 eV too high on average, and Al₂O₃'s and HfO₂'s on silicon 0.9 to 2.3 eV too high. Nine of the alloy channels weren't compared, SiGe among them. The channel's gap, which the barrier for electrons subtracts, is unchecked, as are the density, the permittivity and the bonds.", "properties": {}}, "caveats": ["By our own rule, a cell is partly crystallised if its cations' strongest Bragg peak is over half a perfect crystal's. Glassy ones have 0.15 to 0.4 of it, and some lie between.", "The hybrid's gaps of these glasses can miss those of real films by about 2 eV either way. Silica's is 9.9 eV against a measured 8.9 (Afanas'ev and Stesmans, 2000)."], "quench_ps": 13.8, "partly_crystallised": false, "density_g_cm3": 3.314, "optical_permittivity_zz": 3.943, "gap_ev": {"r2scan": 1.812, "hse06": 2.477, "dielectric_dependent_pbe0": 3.212, "dielectric_dependent_pbe0_with_vibrations": 2.923}, "cations": {"La": {"anions_around": 5.286, "median_bond_angstrom": 2.437}, "Mg": {"anions_around": 4.129, "median_bond_angstrom": 2.055}}, "largest_force_left_ev_angstrom": 0.028, "structure_from_learned_potential": {"lattice_angstrom": [[11.995, 0.0, 0.0], [0.0, 11.995, 0.0], [0.0, 0.0, 11.995]], "sites_fractional": [["Mg", 0.4734, 0.954, 0.3995], ["Mg", 0.2188, 0.2837, 0.2615], ["Mg", 0.3455, 0.183, 0.0431], ["O", 0.4919, 0.1901, 0.1264], ["O", 0.0572, 0.0441, 0.963], ["La", 0.9955, 0.8527, 0.9748], ["Mg", 0.3545, 0.9816, 0.6024], ["La", 0.371, 0.2079, 0.7647], ["Mg", 0.8732, 0.6265, 0.8789], ["O", 0.3034, 0.264, 0.5874], ["O", 0.5707, 0.179, 0.6191], ["Mg", 0.2364, 0.8849, 0.4408], ["O", 0.4085, 0.7735, 0.0943], ["O", 0.5305, 0.7435, 0.8362], ["O", 0.4038, 0.419, 0.7676], ["N", 0.8493, 0.1857, 0.496], ["N", 0.0047, 0.6492, 0.9928], ["O", 0.5018, 0.8923, 0.5538], ["Mg", 0.4639, 0.7784, 0.2569], ["Mg", 0.7355, 0.138, 0.3685], ["La", 0.2825, 0.4658, 0.622], ["N", 0.1138, 0.8862, 0.1345], ["Mg", 0.1106, 0.4343, 0.3905], ["N", 0.2261, 0.5429, 0.4438], ["O", 0.3673, 0.3326, 0.3106], ["Mg", 0.9171, 0.1278, 0.9304], ["Mg", 0.1357, 0.6462, 0.8741], ["N", 0.9081, 0.7124, 0.259], ["O", 0.7768, 0.1975, 0.0155], ["Mg", 0.7118, 0.1929, 0.8484], ["N", 0.5874, 0.4209, 0.1239], ["Mg", 0.5989, 0.4973, 0.5669], ["O", 0.734, 0.5231, 0.3531], ["Mg", 0.722, 0.2304, 0.5979], ["Mg", 0.6173, 0.6347, 0.3683], ["Mg", 0.0721, 0.7454, 0.2231], ["Mg", 0.5809, 0.0202, 0.6368], ["Mg", 0.031, 0.017, 0.2224], ["O", 0.3862, 0.6804, 0.6629], ["O", 0.1975, 0.6505, 0.1767], ["Mg", 0.9595, 0.3681, 0.237], ["Mg", 0.7319, 0.0316, 0.0306], ["O", 0.9739, 0.1892, 0.2118], ["O", 0.8606, 0.5382, 0.7399], ["Mg", 0.4417, 0.9293, 0.0763], ["Mg", 0.1913, 0.0138, 0.0599], ["O", 0.2269, 0.8784, 0.6068], ["Mg", 0.8814, 0.6104, 0.1129], ["O", 0.9583, 0.9243, 0.6535], ["Mg", 0.8568, 0.3541, 0.979], ["Mg", 0.9738, 0.8113, 0.4049], ["Mg", 0.4836, 0.5901, 0.7773], ["O", 0.7891, 0.038, 0.8613], ["La", 0.6834, 0.7941, 0.9364], ["Mg", 0.1395, 0.1571, 0.8794], ["Mg", 0.8164, 0.1964, 0.1729], ["O", 0.6201, 0.5133, 0.734], ["Mg", 0.8818, 0.0118, 0.5255], ["N", 0.5439, 0.2152, 0.8776], ["N", 0.3208, 0.048, 0.4426], ["Mg", 0.3119, 0.0576, 0.2723], ["O", 0.8072, 0.2547, 0.7354], ["O", 0.8237, 0.8956, 0.0548], ["La", 0.7859, 0.8694, 0.2456], ["N", 0.2472, 0.7844, 0.8911], ["O", 0.3443, 0.0234, 0.9827], ["Mg", 0.3403, 0.437, 0.923], ["Mg", 0.2956, 0.9478, 0.8421], ["O", 0.7592, 0.2878, 0.2933], ["Mg", 0.405, 0.7098, 0.9418], ["La", 0.4627, 0.2393, 0.4735], ["O", 0.7254, 0.0653, 0.2013], ["Mg", 0.5543, 0.384, 0.8254], ["Mg", 0.2435, 0.7511, 0.7112], ["O", 0.1141, 0.3913, 0.1818], ["N", 0.927, 0.9724, 0.3589], ["O", 0.5756, 0.0964, 0.3808], ["Mg", 0.6416, 0.5113, 0.9896], ["O", 0.9499, 0.4441, 0.3844], ["N", 0.6202, 0.6686, 0.5438], ["O", 0.7207, 0.3901, 0.5687], ["O", 0.7108, 0.3871, 0.9012], ["Mg", 0.4754, 0.5572, 0.1321], ["Mg", 0.7583, 0.4164, 0.7354], ["N", 0.2615, 0.272, 0.9207], ["O", 0.3648, 0.7999, 0.3903], ["N", 0.1062, 0.6571, 0.6939], ["O", 0.9455, 0.6883, 0.5131], ["Mg", 0.3828, 0.4831, 0.378], ["Mg", 0.1162, 0.6625, 0.5129], ["Mg", 0.1245, 0.3771, 0.8698], ["O", 0.6155, 0.8128, 0.3407], ["N", 0.4681, 0.5491, 0.9551], ["Mg", 0.0901, 0.2465, 0.086], ["Mg", 0.6049, 0.2752, 0.0279], ["Mg", 0.879, 0.5972, 0.3832], ["Mg", 0.1088, 0.9845, 0.6523], ["O", 0.1945, 0.5078, 0.9348], ["O", 0.4577, 0.4365, 0.5145], ["Mg", 0.2397, 0.7735, 0.0754], ["Mg", 0.5088, 0.0492, 0.8958], ["Mg", 0.7205, 0.4307, 0.2198], ["Mg", 0.0077, 0.5264, 0.6851], ["O", 0.5855, 0.9643, 0.0112], ["Mg", 0.9893, 0.1639, 0.3953], ["O", 0.1244, 0.2707, 0.3967], ["Mg", 0.4488, 0.7152, 0.5099], ["O", 0.1314, 0.7726, 0.3853], ["Mg", 0.8147, 0.9302, 0.7357], ["Mg", 0.9569, 0.757, 0.6679], ["O", 0.4442, 0.964, 0.2332], ["Mg", 0.48, 0.8219, 0.7093], ["Mg", 0.2712, 0.6679, 0.3258], ["Mg", 0.4842, 0.3277, 0.2059], ["N", 0.8158, 0.7666, 0.788], ["Mg", 0.2079, 0.1689, 0.4949], ["O", 0.7552, 0.6274, 0.0021], ["N", 0.443, 0.9882, 0.7505], ["Mg", 0.5636, 0.0773, 0.2176], ["O", 0.0948, 0.3924, 0.7003], ["Mg", 0.127, 0.5333, 0.0845], ["Mg", 0.8011, 0.3768, 0.4289], ["Mg", 0.7255, 0.647, 0.6859], ["N", 0.218, 0.1452, 0.1633], ["N", 0.4564, 0.6093, 0.2944], ["La", 0.9787, 0.242, 0.6526], ["N", 0.0035, 0.272, 0.9241], ["O", 0.2021, 0.0666, 0.7606], ["O", 0.0679, 0.1055, 0.5492], ["O", 0.862, 0.4366, 0.1254], ["O", 0.7293, 0.9563, 0.5941], ["Mg", 0.6538, 0.8299, 0.5094]]}, "structure_after_r2scan": {"lattice_angstrom": [[11.926, -0.032, -0.073], [-0.032, 11.965, -0.068], [-0.073, -0.068, 12.113]], "sites_fractional": [["Mg", 0.4745, 0.9542, 0.3992], ["Mg", 0.2193, 0.2819, 0.262], ["Mg", 0.345, 0.1835, 0.0446], ["O", 0.4928, 0.1905, 0.1268], ["O", 0.0571, 0.0456, 0.967], ["La", 0.9958, 0.8517, 0.9739], ["Mg", 0.3558, 0.9794, 0.6008], ["La", 0.3694, 0.2076, 0.7651], ["Mg", 0.8729, 0.6265, 0.8781], ["O", 0.3006, 0.2636, 0.5882], ["O", 0.5684, 0.1783, 0.619], ["Mg", 0.2366, 0.8846, 0.4391], ["O", 0.4096, 0.7712, 0.0945], ["O", 0.5294, 0.7435, 0.8355], ["O", 0.4025, 0.4211, 0.7679], ["N", 0.8479, 0.186, 0.4949], ["N", 0.0057, 0.6505, 0.9917], ["O", 0.5017, 0.8928, 0.5539], ["Mg", 0.4631, 0.7776, 0.2574], ["Mg", 0.7358, 0.1414, 0.3665], ["La", 0.2817, 0.4651, 0.6207], ["N", 0.1169, 0.8854, 0.1347], ["Mg", 0.1127, 0.4341, 0.3864], ["N", 0.227, 0.5444, 0.4443], ["O", 0.3691, 0.3317, 0.3108], ["Mg", 0.9164, 0.1277, 0.9323], ["Mg", 0.1367, 0.6453, 0.8734], ["N", 0.9081, 0.7134, 0.2566], ["O", 0.7758, 0.198, 0.0161], ["Mg", 0.711, 0.1932, 0.8483], ["N", 0.5881, 0.4211, 0.1242], ["Mg", 0.5985, 0.4977, 0.568], ["O", 0.7342, 0.5239, 0.3541], ["Mg", 0.7204, 0.2301, 0.596], ["Mg", 0.6163, 0.6341, 0.3705], ["Mg", 0.0735, 0.7459, 0.2223], ["Mg", 0.581, 0.0203, 0.6406], ["Mg", 0.0336, 0.017, 0.2208], ["O", 0.3851, 0.6799, 0.662], ["O", 0.1978, 0.6491, 0.1763], ["Mg", 0.9565, 0.3668, 0.2389], ["Mg", 0.7309, 0.0321, 0.0308], ["O", 0.9739, 0.1868, 0.2093], ["O", 0.8615, 0.538, 0.7396], ["Mg", 0.4416, 0.9275, 0.0766], ["Mg", 0.1925, 0.0127, 0.0598], ["O", 0.2266, 0.8771, 0.6043], ["Mg", 0.8824, 0.6121, 0.1112], ["O", 0.9585, 0.9262, 0.6551], ["Mg", 0.8572, 0.3547, 0.9811], ["Mg", 0.9746, 0.8131, 0.4014], ["Mg", 0.4827, 0.5886, 0.7777], ["O", 0.7881, 0.0377, 0.8617], ["La", 0.6847, 0.7962, 0.9329], ["Mg", 0.1391, 0.1569, 0.8826], ["Mg", 0.8161, 0.1949, 0.172], ["O", 0.62, 0.5128, 0.7337], ["Mg", 0.8828, 0.0118, 0.5253], ["N", 0.5434, 0.2152, 0.8782], ["N", 0.3202, 0.0476, 0.4417], ["Mg", 0.3115, 0.0559, 0.2721], ["O", 0.8049, 0.2528, 0.7343], ["O", 0.8254, 0.8988, 0.056], ["La", 0.7856, 0.8707, 0.2442], ["N", 0.2491, 0.783, 0.89], ["O", 0.3451, 0.0223, 0.9835], ["Mg", 0.3406, 0.4373, 0.9232], ["Mg", 0.2954, 0.9468, 0.8428], ["O", 0.7674, 0.2907, 0.2911], ["Mg", 0.4065, 0.7092, 0.9419], ["La", 0.4597, 0.239, 0.4754], ["O", 0.7245, 0.0654, 0.2017], ["Mg", 0.5543, 0.3846, 0.8273], ["Mg", 0.2426, 0.7514, 0.7108], ["O", 0.1134, 0.3912, 0.1855], ["N", 0.9299, 0.9744, 0.358], ["O", 0.5748, 0.1016, 0.3789], ["Mg", 0.6423, 0.5117, 0.9917], ["O", 0.9518, 0.4463, 0.3855], ["N", 0.6194, 0.6691, 0.5447], ["O", 0.7209, 0.3901, 0.5678], ["O", 0.7121, 0.3882, 0.9011], ["Mg", 0.4742, 0.5569, 0.1317], ["Mg", 0.7579, 0.4157, 0.7362], ["N", 0.2639, 0.2717, 0.9209], ["O", 0.366, 0.8003, 0.3899], ["N", 0.1043, 0.6578, 0.6929], ["O", 0.9443, 0.6941, 0.5099], ["Mg", 0.3832, 0.4832, 0.3784], ["Mg", 0.1153, 0.6642, 0.5121], ["Mg", 0.1237, 0.3756, 0.8711], ["O", 0.6172, 0.8158, 0.3424], ["N", 0.4702, 0.5492, 0.9551], ["Mg", 0.0874, 0.2439, 0.089], ["Mg", 0.604, 0.2748, 0.0283], ["Mg", 0.8802, 0.5988, 0.3809], ["Mg", 0.1102, 0.9844, 0.6508], ["O", 0.1939, 0.5075, 0.9361], ["O", 0.4567, 0.4371, 0.5149], ["Mg", 0.239, 0.7703, 0.0741], ["Mg", 0.5069, 0.0492, 0.8976], ["Mg", 0.7232, 0.4334, 0.2196], ["Mg", 0.008, 0.525, 0.6854], ["O", 0.5847, 0.9628, 0.0109], ["Mg", 0.9875, 0.1608, 0.3942], ["O", 0.1241, 0.2684, 0.3945], ["Mg", 0.4472, 0.7148, 0.5104], ["O", 0.1316, 0.7715, 0.3833], ["Mg", 0.8155, 0.9311, 0.7357], ["Mg", 0.9557, 0.7577, 0.6658], ["O", 0.4438, 0.9628, 0.2328], ["Mg", 0.4795, 0.8203, 0.709], ["Mg", 0.2706, 0.6668, 0.3253], ["Mg", 0.4875, 0.3277, 0.2087], ["N", 0.8163, 0.7671, 0.7869], ["Mg", 0.206, 0.1676, 0.494], ["O", 0.755, 0.6305, 0.0014], ["N", 0.4425, 0.9865, 0.7512], ["Mg", 0.5625, 0.0774, 0.2177], ["O", 0.0939, 0.3912, 0.7027], ["Mg", 0.1261, 0.5314, 0.0844], ["Mg", 0.8028, 0.3792, 0.43], ["Mg", 0.7249, 0.6469, 0.6858], ["N", 0.2184, 0.1442, 0.1632], ["N", 0.4565, 0.6079, 0.2936], ["La", 0.977, 0.2403, 0.6511], ["N", 0.0033, 0.2728, 0.9295], ["O", 0.1995, 0.0645, 0.7643], ["O", 0.0668, 0.1037, 0.5485], ["O", 0.8635, 0.4398, 0.1254], ["O", 0.7294, 0.957, 0.5952], ["Mg", 0.6538, 0.8302, 0.5105]]}, "run_times": ["r²SCAN and HSE06 on the channel's crystal in our DFT code (8 atoms): 26 s on 16 vCPUs (Intel Xeon).", "melt, quench and vibrations of the glass with PET-MAD, 6 runs (132 atoms): 1,288 to 1,425 s each on 4 vCPUs (Intel Xeon).", "r²SCAN relaxation of the glass in our DFT code, 6 runs (132 atoms): 103 to 543 s each on 16 vCPUs (AMD EPYC).", "levels of the glass in our DFT code, once with HSE06 and twice with dielectric-dependent PBE0, 6 runs (132 atoms): 415 to 891 s each on 16 vCPUs (AMD EPYC, Intel Xeon).", "melt and quench of the insulator on the channel with PET-MAD, 10 runs (253 atoms): 790 to 1,354 s each on 16 vCPUs (AMD EPYC, Intel Xeon).", "r²SCAN relaxation of the stack in our DFT code, 10 runs (253 atoms): 148 to 351 s each on 16 vCPUs (AMD EPYC)."]}